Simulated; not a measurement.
{"defect": "Cl in place of O", "stack": "amorphous Al₂O₃ between Mo(110) electrodes", "series": ["Cl in place of O, in a stack of amorphous Al₂O₃ between Mo(110) electrodes, by its depth", "Impurities in place of O in the middle of the oxide, in a stack of amorphous Al₂O₃ between Mo(110) electrodes, by the element", "Cl in place of O in the middle of the oxide, for amorphous Al₂O₃ between electrodes, by the electrode"], "model": "The clean cell has 245 atoms and an area of 112 Å², with sides of 10.3 and 10.9 Å. It repeats the electrode and the oxide with no vacuum, so it's a shorted capacitor with two interfaces, whose outer planes of metal are 18.4 Å apart. The electrode is 5 atomic planes of bcc Mo(110). It has r²SCAN's lattice. The oxide has its exact formula, with no further oxygen for the electrode. So thin a glass lies partly in layers along the electrodes. The learned potential PET-MAD melted the oxide and cooled it over 19 ps to its bulk's density, with springs that kept the electrode whole and the layers from mixing. r²SCAN took the lowest of 3 such stacks, moved oxygen between its faces and its middle to let out a frozen charge, tried 56 local disturbances on it (none of the last round lowered it by over 0.06 eV), and relaxed its atoms and period. It is one model, and a real interface has many structures. A barrier comes from a straight line through the oxide's inner potentials, extended towards the metal, though in a glass they can bend. ", "method": "Plane-wave PAW DFT, with waves that fade out about a cutoff of 510 eV and end at 561, a shifted 2×2×1 k-mesh and 0.2 eV of Gaussian smearing, extrapolated to none. The meta-GGA r²SCAN and the screened hybrid HSE06 each relaxed all the atoms, and the meta-GGA LAK is a single point on r²SCAN's structures. Each functional's last run had a search for lower electronic states, and a free spin unless a note says otherwise. A hybrid gives the oxide the widest gap of these, and is the least suited to the metal. The learned potential PET-MAD relaxed 14 starts at this site. r²SCAN relaxed 3 of the resulting forms, and then the lowest with its ions moved as for a higher and a lower charge. HSE06 began from r²SCAN's lowest, from any near rival of another charge, and with those moves if a level lay near the Fermi level. Before r²SCAN's lowest form was chosen, another learned potential relaxed 64 distortions of the best so far, and r²SCAN relaxed 2 of the new forms that it gave. The lattice is the clean stack's. Every formation energy includes r²SCAN's step to a 4×4×1 mesh, which is −0.01 eV. The oxide's band edges are its bulk's in the same functional, lined up by the potential at its inner atoms. A glass's lie in the tails of its bands. The cell is neutral, so any charge on the defect comes from the electrodes, whose Fermi level sets it. Every value is for this cell's 8.9 × 10¹³ defects per cm², with no correction to a lone defect. Inside the oxide that density favours smaller charges, lowers a positive defect's levels and raises a negative one's. No value has vibrations or temperature.", "known_errors": "Against 10 measured barriers for electrons, in stacks with stoichiometric interfaces, HSE06 was 1.34 eV off on average (42% of their size), mostly too low. That failed our check, as it did no better between like cases than predicting no change. Against 8 measured barriers for electrons, in stacks with oxidised interfaces, HSE06 was 0.80 eV off on average (25% of their size), mostly too low. That failed our check, as it did no better between like cases than predicting no change. A defect's shift of the barrier had the measured sign in 9 of 9 cases in HSE06, as a median over sites, though 7 of those medians were under 0.1 eV. No formation energy or size of a shift was checked. Where this model's barriers differ from a real gate's, a defect inside the oxide can take another charge there, and its energy differs by about its charge times that. In r²SCAN, doubling the cell's area (at one k-point) lowered the formation energies of charged defects inside the oxide by 0.07 to 0.21 eV in HfO₂ (four cases, averaging 3.5% of their mean size) and by 0.4 to 0.5 eV in SiO₂ (three, 23%). It moved two in amorphous Al₂O₃ by −0.1 and +0.7 eV, the second of which had rebuilt the small cell's glass, and two at an interface by up to 0.06 eV. A harder search, from other random starts, agreed within 0.02 eV in 22 of 23 sampled cases, and lowered one O vacancy in a glass by 1.4 eV (23%). Both used only PET-MAD. Further starts from another learned potential lowered 5 of 50 cases by over 0.1 eV, by a median of 0.4 eV (19%) and up to 4.8, and the method says whether this case had those. No search annealed, so a lower form can still be missed, above all in a glass.", "notes": ["In HSE06 and r²SCAN the bonding also changed over 5 Å from the defect (Al104–O214), which is particular to this model, and the bands' shifts include that dipole. Atoms there moved by up to 1.0 Å, so in another cell the energy could differ by half an eV or more.", "By a continuum model that is good to about a factor of two, with a charge of +1 its periodic copies raise the formation energy by roughly 0.1 eV, against a lone defect's between the same electrodes.", "In LAK the program warned that some Bader basins are unstable, as they can be in a metal, so those atoms' charges are less sure."], "conventions": "A formation energy exchanges atoms with Cl₂ molecules and O₂ molecules. Edges and peaks count from the Fermi level, and the near atoms' places from the defect, with z rising through the oxide from interface 1 to 2. The barrier runs from the Fermi level to the oxide's conduction edge, and HSE06's is for its own relaxed stack. The bands' shift fades towards a far electrode because the two are shorted. A peak is one in the density of Kohn–Sham states on the oxide's atoms near the defect, between −5 and +2.8 eV, and isn't a charge transition level. An orbital of both spins that lay wholly on those atoms would count as two states. The defect's charge state counts from the clean site, and is inferred from the count of electrons, the spin and the electrode's gain of Bader electrons, where those agree. Other charge states are given if they were found within 0.7 eV in r²SCAN, or 0.35 in HSE06. The electrode's gain is a tenth to four fifths of the charge, since the oxide's polarisation offsets part of it, and its outer layer can take part.", "the_site_in_the_clean_stack_in_r²SCAN": [{"atom": "O223", "bonds_angstrom": ["Al 1.72", "Al 1.87", "Al 2.04"], "bader_charge": -1.71}], "inferred_charge_state": {"HSE06": "+1", "LAK": "+1", "r²SCAN": "+1"}, "electron_barrier_of_the_clean_interface_eV": {"HSE06": 1.75, "LAK": 1.45, "r²SCAN": 1.39}, "agreement_of_the_functionals": {"formation_energy": "the same sign in all, with a spread of 0.07 eV, or 2% of its mean size"}, "relaxed_structure": {"HSE06": {"bonds_angstrom": {"Cl246": {"Al138": 2.23}}, "new_bonds_between_host_atoms_angstrom": {"O106–Al183": 1.94, "O113–Al138": 1.93, "Al138–O154": 1.96, "Al159–O198": 1.95, "Al173–O184": 2.29}, "broken_bonds_angstrom": {"Al104–O214": 2.67, "O106–Al138": 4.03, "O154–Al216": 2.9, "O161–Al215": 3.34}, "largest_move_of_a_host_atom_angstrom": {"within 5 Å": 1.87, "beyond": 1.03}, "near_atoms_angstrom": {"Cl246": [0.0, 0.0, 0.0], "Al138": [-1.26, 1.83, -0.17], "O198": [-2.22, 1.28, 1.24], "Al219": [-2.29, -0.45, 1.65], "O179": [-0.05, 2.32, -1.72], "O233": [0.67, -2.72, 0.75], "O91": [-2.19, -1.9, 0.58], "Al129": [1.32, -2.56, -1.01], "O83": [0.73, -1.64, -2.49], "O154": [-0.04, 2.97, 0.84], "O106": [2.31, 1.5, 1.65], "O205": [-1.13, -0.43, 3.05], "Al100": [-1.01, -3.15, 0.45], "Al135": [0.85, 2.2, 2.45], "O235": [-2.48, -1.25, -2.08], "Al203": [-1.0, -2.04, -2.68], "O96": [2.17, 0.64, -2.81]}}, "r²SCAN": {"bonds_angstrom": {"Cl246": {"Al138": 2.24}}, "new_bonds_between_host_atoms_angstrom": {"O106–Al183": 1.94, "O113–Al138": 1.93, "Al138–O154": 1.96, "Al159–O198": 1.95, "Al173–O184": 2.25}, "broken_bonds_angstrom": {"Al104–O214": 2.62, "O106–Al138": 4.05, "Al135–O198": 3.4, "O154–Al216": 2.9, "O161–Al215": 3.33}, "largest_move_of_a_host_atom_angstrom": {"within 5 Å": 1.88, "beyond": 1.05}}}, "other_minima_without_the_electronic_search": {"r²SCAN": [{"eV_higher": 0.05, "bonded_to": "two Al"}, {"eV_higher": 0.22, "bonded_to": "two Al"}]}, "electrons": {"HSE06": {"oxide_edges_nearest_the_defect_in_the_clean_stack_eV": {"valence": -3.65, "conduction": 1.79}, "those_edges_as_the_layer_of_defects_shifts_them_eV": {"valence": -4.57, "conduction": 0.87}, "peaks_that_it_adds_in_that_gap": "none found", "bader_electrons_gained_by_the_electrode": 0.29, "bader_charges": {"Cl246": -0.83, "Al138": 2.56}, "their_changes_from_the_clean_stack": {"Al138": -0.01}, "spin_on_the_near_atoms_muB": 0.0, "shift_of_the_oxide's_bands_eV_by_distance_from_that_interface": {"4 Å": -0.04, "6 Å": -0.25, "9 Å": -0.91, "12 Å": -0.77, "15 Å": -0.36}}, "LAK": {"oxide_edges_nearest_the_defect_in_the_clean_stack_eV": {"valence": -2.94, "conduction": 1.54}, "those_edges_as_the_layer_of_defects_shifts_them_eV": {"valence": -3.83, "conduction": 0.65}, "peaks_that_it_adds_in_that_gap": "none found", "bader_electrons_gained_by_the_electrode": 0.25, "bader_charges": {"Cl246": -0.85, "Al138": 2.58}, "their_changes_from_the_clean_stack": {"Al138": -0.01}, "spin_on_the_near_atoms_muB": 0.0, "shift_of_the_oxide's_bands_eV_by_distance_from_that_interface": {"4 Å": -0.06, "6 Å": -0.22, "9 Å": -0.88, "12 Å": -0.71, "15 Å": -0.33}}, "r²SCAN": {"oxide_edges_nearest_the_defect_in_the_clean_stack_eV": {"valence": -2.92, "conduction": 1.46}, "those_edges_as_the_layer_of_defects_shifts_them_eV": {"valence": -3.8, "conduction": 0.58}, "peaks_that_it_adds_in_that_gap": "none found", "bader_electrons_gained_by_the_electrode": 0.3, "bader_charges": {"Cl246": -0.84, "Al138": 2.57}, "their_changes_from_the_clean_stack": {"Al138": -0.01}, "spin_on_the_near_atoms_muB": 0.0, "shift_of_the_oxide's_bands_eV_by_distance_from_that_interface": {"4 Å": -0.06, "6 Å": -0.21, "9 Å": -0.87, "12 Å": -0.71, "15 Å": -0.33}}}, "run_times": ["search of the defect's forms with the learned potential PET-MAD (245 atoms): 213 s on 16 vCPUs (AMD EPYC).", "relaxation with r²SCAN, 9 runs (245 atoms): 64 to 1,337 s each on 16 vCPUs (AMD EPYC, AMD EPYC 9755, AMD EPYC 9R45, Intel Xeon, Intel Xeon 6975P-C).", "single point with r²SCAN, 4 runs (245 atoms): 315 to 1,893 s each on 16 vCPUs (AMD EPYC, AMD EPYC 9755, Intel Xeon).", "relaxations with a learned potential, and not DFT (245 atoms): 9 s on one shared H100.", "single point with HSE06, 2 runs (245 atoms): 130 to 140 s each on one H200.", "relaxation with HSE06 (245 atoms): 34 s on one H200.", "relaxation with HSE06 (245 atoms): 811 s on 32 vCPUs (AMD EPYC).", "single point with HSE06 (245 atoms): 173 s on one H100.", "relaxation with HSE06 (245 atoms): 63 s on one H100.", "single point with LAK, 2 runs (245 atoms): 856 to 4,254 s each on 16 vCPUs (AMD EPYC, Intel Xeon)."]}